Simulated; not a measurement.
{"series": "S replaced by F (3/4 for each (1×1) cell), on bare (0001) faces of the class: layered", "what_changes": "the material, and with it the slab's cell and thickness", "about": "These values are gathered from the members' own records, and the series may have further members that aren't given here. A pair of members is compared in the methods that have both. The methods disagree on it if two put it in opposite orders, each by more than any stated margin, and it's otherwise too close to tell if one is within that margin. Signs are counted likewise. A percentage is null where the mean size is within the margin. Agreement between methods doesn't show that they're right.", "quantities": [{"quantity": "the mean energy of S(surface) + HF(g) + 1/2 H₂(g) → F(surface) + H₂S(g), in eV", "methods_and_checks": ["r²SCAN+rVV10, on the lowest structures that a search on learned potentials and DFT's relaxations found. A mean or a change counts from the starting surface. RPBE, rev-vdW-DF2 and HSE06 are single points on the r²SCAN+rVV10 structures and lattice, and of those only rev-vdW-DF2 has dispersion. The cell keeps the untreated lattice, so a modified layer can be strained. Energies have no zero-point, thermal or spin–orbit terms, and none is a barrier. These values haven't been checked against measurements."], "members": [{"member": "a monolayer of MoS₂, at 8.6 per nm²", "note": "Back bonds broken in the cell, besides those of the atoms that were exchanged: 4. Added atoms that lie beneath a neighbour: 0. New bonds among the surface's own atoms: 4 Mo–S. Its top atoms all lie about 1.7 Å to the side of the S atoms' starting places, and its shortest Mo–Mo distance is 2.66 Å, against 3.17 at first, so this is another phase of the sheet.", "r²SCAN+rVV10": 1.34, "RPBE": 1.34, "rev-vdW-DF2": 1.59, "HSE06": 1.43}, {"member": "a monolayer of WS₂, at 8.6 per nm²", "note": "Back bonds broken in the cell, besides those of the atoms that were exchanged: 4. Added atoms that lie beneath a neighbour: 0. New bonds among the surface's own atoms: 4 W–S. Its top atoms all lie about 1.7 Å to the side of the S atoms' starting places, and its shortest W–W distance is 2.65 Å, against 3.17 at first, so this is another phase of the sheet. Its own record lists a doubt.", "r²SCAN+rVV10": 1.84, "RPBE": 1.81, "rev-vdW-DF2": 2.03}], "agreement": {"margin": 0.03, "all methods": {"on_each_member's_sign": {"agree": 2, "disagree": 0}, "on_each_pair's_order": {"agree": 1, "disagree": 0}}, "RPBE against r²SCAN+rVV10": {"on_each_member's_sign": {"agree": 2, "disagree": 0}, "on_each_pair's_order": {"agree": 1, "disagree": 0}, "mean_difference": -0.015, "mean_absolute_difference_as_percent_of_the_mean_size": 0.9, "mean_absolute_difference_in_changes_between_members_as_percent_of_their_mean_size": 6.0}, "rev-vdW-DF2 against r²SCAN+rVV10": {"on_each_member's_sign": {"agree": 2, "disagree": 0}, "on_each_pair's_order": {"agree": 1, "disagree": 0}, "mean_difference": 0.22, "mean_absolute_difference_as_percent_of_the_mean_size": 13.8, "mean_absolute_difference_in_changes_between_members_as_percent_of_their_mean_size": 12.0}}}, {"quantity": "the rise of the vacuum level over the slab's inside, in eV", "methods_and_checks": ["r²SCAN+rVV10, on the lowest structures that a search on learned potentials and DFT's relaxations found. A mean or a change counts from the starting surface. RPBE, rev-vdW-DF2 and HSE06 are single points on the r²SCAN+rVV10 structures and lattice, and of those only rev-vdW-DF2 has dispersion. The cell keeps the untreated lattice, so a modified layer can be strained. Energies have no zero-point, thermal or spin–orbit terms, and none is a barrier. These values haven't been checked against measurements. A rebuilt layer's shift of levels depends on the structure that its search ended in, which all the methods share. In 76 such layers a second search moved it by a mean 22% (0.24 eV) in r²SCAN+rVV10, and by up to 2 eV, with a change of sign. It moved 78 plain overlayers' shifts by a mean 4%, and seven of those by 0.05 to 0.5 eV."], "members": [{"member": "a monolayer of MoS₂, at 8.6 per nm²", "note": "Its top atoms all lie about 1.7 Å to the side of the S atoms' starting places, and its shortest Mo–Mo distance is 2.66 Å, against 3.17 at first, so this is another phase of the sheet.", "r²SCAN+rVV10": -0.29, "RPBE": -0.25, "rev-vdW-DF2": -0.24, "HSE06": -0.28}, {"member": "a monolayer of WS₂, at 8.6 per nm²", "note": "Its top atoms all lie about 1.7 Å to the side of the S atoms' starting places, and its shortest W–W distance is 2.65 Å, against 3.17 at first, so this is another phase of the sheet. Its own record lists a doubt.", "r²SCAN+rVV10": -0.37, "RPBE": -0.35, "rev-vdW-DF2": -0.32}], "agreement": {"margin": 0.03, "all methods": {"on_each_member's_sign": {"agree": 2, "disagree": 0}, "on_each_pair's_order": {"agree": 1, "disagree": 0}}, "RPBE against r²SCAN+rVV10": {"on_each_member's_sign": {"agree": 2, "disagree": 0}, "on_each_pair's_order": {"agree": 1, "disagree": 0}, "mean_difference": 0.03, "mean_absolute_difference_as_percent_of_the_mean_size": 9.1, "mean_absolute_difference_in_changes_between_members_as_percent_of_their_mean_size": 25.0}, "rev-vdW-DF2 against r²SCAN+rVV10": {"on_each_member's_sign": {"agree": 2, "disagree": 0}, "on_each_pair's_order": {"agree": 1, "disagree": 0}, "mean_difference": 0.05, "mean_absolute_difference_as_percent_of_the_mean_size": 15.2, "mean_absolute_difference_in_changes_between_members_as_percent_of_their_mean_size": 0.0}}}]}